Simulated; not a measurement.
{"formula": "Ni6ZnGa", "space_group": "P4/mmm", "property": "electric field gradients and quadrupole couplings", "method": {"name": "r²SCAN", "program": "our DFT code", "known_error": "In our tests on 74 crystals, none a known magnet or with a U, 83 quadrupole couplings lay typically 10% from the measured ones, but small ones can be far off, and in four salts with nearly degenerate d orbitals Fe's Mössbauer splittings were mostly 1.6 to 3 times too large."}, "notes": ["The gradients are for atoms at rest. Vzz is the tensor's principal value of largest size. A coupling is the size of eQVzz/h, for the isotope's tabulated quadrupole moment Q (Stone, IAEA, INDC(NDS)-0833, 2021). A site's number counts its element's sites in the structure's order.", "The gradients are those of the magnetic state, whose order, uneven filling of the orbitals or slight distortion can give a site a gradient or an asymmetry that the structure's symmetry forbids. Where it makes a site's atoms differ, the largest is given. An NQR line leaves out the hyperfine field of that order, which would split it.", "The remaining notes are on the crystal's structure and ground state.", "r²SCAN can give a metal moments that are too large, or that the real one lacks, and can choose the wrong order."], "caution": "Some of these results are doubtful; see the notes after them.", "structure": {"cell": {"a": 3.54, "c": 7.058}, "sites": [["Ni", "1a", 0, 0, 0], ["Ni", "1b", 0, 0, 0.5], ["Ni", "4i", 0, 0.5, 0.2504], ["Zn", "1c", 0.5, 0.5, 0], ["Ga", "1d", 0.5, 0.5, 0.5]], "relaxed_in": "r²SCAN", "starting_structure": "a calculated one from the Alexandria database"}, "values": {"sites": {"Ni1": {"Vzz_1e21_V_per_m2": 0.09, "asymmetry": 0.0, "isotope": "61Ni", "quadrupole_coupling_size_MHz": 0.336, "highest_NQR_line_MHz": 0.168}, "Ni2": {"Vzz_1e21_V_per_m2": -1.7, "asymmetry": 0.0, "isotope": "61Ni", "quadrupole_coupling_size_MHz": 6.66, "highest_NQR_line_MHz": 3.33}, "Ni3": {"Vzz_1e21_V_per_m2": -0.9, "asymmetry": 0.09, "isotope": "61Ni", "quadrupole_coupling_size_MHz": 3.52, "highest_NQR_line_MHz": 1.76}, "Zn": {"Vzz_1e21_V_per_m2": 0.3, "asymmetry": 0.0, "isotope": "67Zn", "quadrupole_coupling_size_MHz": 0.875, "highest_NQR_line_MHz": 0.263}, "Ga": {"Vzz_1e21_V_per_m2": -0.28, "asymmetry": 0.0, "Vzz_axis": "along c", "isotope": "69Ga", "quadrupole_coupling_size_MHz": 1.17, "highest_NQR_line_MHz": 0.586}}}, "ground_state": {"method": "r²SCAN", "program": "our DFT code", "energy_above_hull_meV_per_atom": 13, "magnetic_order": "ferromagnetic"}, "notes_on_the_results": {"notes": ["At Ga, a coarser mesh of k-points changes the gradient by 8%.", "By Löwdin's projections, Ga's p orbital along the axis of Vzz holds 0.94 electrons, and the two across it 0.89 each on average. These counts move charge from anions to cations, so they compare only between sites with like neighbours, and to about 0.03 electron. In our tests an imbalance of under 0.2 electron followed the gradient poorly.", "The gradient at Ni1, Ni2 and Ni3 is less sure than the known error says. In our repeats of gradients over 0.3 × 10²¹ V/m² that passed our other checks, our DFT code's and VASP's sizes differed by over a quarter at 17 of 48 sites of Ni and 12 of 44 of Ir, against 4% of all others.", "At Ni1, Ni2, Ni3 and Zn, a coarser mesh of k-points may change the gradient by up to a quarter, or by 0.04 × 10²¹ V/m² where it is small."]}, "run_times": {"this_property": ["Our DFT code, r²SCAN single point with electric field gradients, 2 runs (8 atoms, spin-polarised): 32 s (2,028 k-points) and 67 s (4,536 k-points) on 16 vCPUs (AMD EPYC).", "Our DFT code, r²SCAN single point (8 atoms, 968 k-points, spin-polarised): 88 s on 4 vCPUs (AMD EPYC).", "Together these used 32 vCPU-minutes."]}}